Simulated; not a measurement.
{"formula": "RbLi2SnF8", "space_group": "P-1", "property": "relaxed structure and formation energy", "method": {"name": "r²SCAN", "program": "dft", "known_error": "On oxides and halides in our tests, it missed measured formation enthalpies by 0.07 eV per atom and volumes by 1% on average. Its competing phases and elements may have used any of our builds. Put on one zero, their energies agreed within 0.13 meV per atom in nine of ten, but about one magnetic run in fifty ended in another state."}, "notes": ["A learned potential took the relaxation's first steps, and DFT finished it. No distortion of lower symmetry was looked for, except any that an order of spins or orbitals brings, so the crystal may be unstable against one.", "The values with spin–orbit coupling rest on a further run, with no atom moved and the spins started along c. All the others leave it out.", "The hull is built from a list of measured and predicted phases of these elements, in the same method. Most of those were relaxed by a learned potential and then loosely by DFT, which in a few left the potential's cell as it was.", "A label such as F1 counts that element's sites, in the structure's order.", "The formation energy is relative to bcc Rb, bcc Li, grey Sn and F₂ molecules.", "Our list of phases has no other structure of this formula, so none was compared.", "Where the moments lie on non-metals, the gap in r²SCAN can be far narrower than a hybrid functional's.", "r²SCAN can choose the wrong magnetic order, or give one to a crystal that really has none."], "caution": "Some of these results are doubtful; see the notes after them.", "values": {"formation_energy_eV_per_atom": -2.723, "energy_above_hull_meV_per_atom": 56, "cohesive_energy_eV_per_atom": 3.91, "band_gap_eV": 2.41, "gap_is_direct": true, "least_direct_gap_eV": 2.41, "density_g_per_cm3": 3.51, "volume_Å3_per_atom": 14.6, "magnetic_order": "ferromagnetic", "kind_of_order_is_decided_in_this_method": false, "net_moment_μB_per_formula_unit": 1.0, "formation_energy_with_spin_orbit_eV_per_atom": -2.721, "band_gap_with_spin_orbit_eV": 2.41, "dimensions_of_bonding": 3, "is_polar": false, "nearest_neighbours_Å": {"Li–F": 1.94, "F–F": 1.95, "Sn–F": 1.96, "Rb–F": 2.8}, "neighbours": {"Rb": "8 F at 2.80 to 2.98 Å", "Li": "5 F at 1.94 to 2.04 Å", "Sn": "6 F (2 at 1.96, 2 at 1.97 and 2 at 1.99 Å) [SnF₆ octahedron, angles 86 to 94°]", "F1 and F2": "1 Li at 1.94 to 1.95 Å, 1 Sn at 1.96 to 1.97 Å and 1 Rb at 2.80 to 2.94 Å", "F3": "2 Li at 1.98 and 2.04 Å and 1 Sn at 1.99 Å", "F4": "1 F at 1.95 Å, 1 Li at 1.96 Å and 2 Rb at 2.87 and 2.98 Å"}, "shortest_distances_of_other_pairs_Å": {"Li–Li": 2.92, "Li–Sn": 3.56, "Rb–Li": 3.96, "Rb–Sn": 3.96}, "lowest_mixture_of_other_formulas": [{"formula": "Li2SnF6", "space_group": "P-31m", "share_of_atoms": 0.375, "formation_energy_eV_per_atom": -2.991, "structure_is_from": "the Materials Project"}, {"formula": "Rb2SnF6", "space_group": "P-3m1", "share_of_atoms": 0.375, "formation_energy_eV_per_atom": -3.0, "structure_is_from": "the Materials Project"}, {"formula": "LiF", "space_group": "Fm-3m", "share_of_atoms": 0.167, "formation_energy_eV_per_atom": -3.171, "structure_is_from": "the Materials Project"}, {"formula": "F2", "space_group": "C2/c", "share_of_atoms": 0.083, "formation_energy_eV_per_atom": -0.048, "structure_is_from": "the Materials Project"}], "energy_above_that_mixture_meV_per_atom": 56}, "structure": {"cell": {"a": 4.714, "b": 4.699, "c": 7.929, "alpha": 92.42, "beta": 92.71, "gamma": 91.41}, "sites": [["Rb", "1a", 0, 0, 0], ["Li", "2i", 0.4798, 0.5029, 0.316], ["Sn", "1b", 0, 0, 0.5], ["F", "2i", 0.2061, 0.1857, 0.3234], ["F", "2i", 0.2191, 0.2091, 0.6863], ["F", "2i", 0.2859, 0.6968, 0.5028], ["F", "2i", 0.3504, 0.5289, 0.0792]], "relaxed_in": "r²SCAN", "before_relaxation": {"source": "a calculated one from the Alexandria database", "space_group": "P-1", "cell": {"a": 4.797, "b": 4.815, "c": 8.019, "alpha": 91.32, "beta": 93.66, "gamma": 91.21}, "sites": [["Rb", "1a", 0, 0, 0], ["Li", "2i", 0.4783, 0.5056, 0.3154], ["Sn", "1b", 0, 0, 0.5], ["F", "2i", 0.2002, 0.1896, 0.3226], ["F", "2i", 0.2237, 0.2009, 0.6871], ["F", "2i", 0.2849, 0.6975, 0.5025], ["F", "2i", 0.3477, 0.5299, 0.0761]]}}, "notes_on_the_results": {"notes": ["The lowest orders that were compared lie within 1 meV per magnetic atom of each other, so in this method the crystal would order only below about 10 K, if at all, unless other pairs of spins couple more strongly.", "Through its 5 F, Li shares an edge with 1 Li, and corners with 4 Sn. Through its 6 F, Sn shares corners with 8 Li. That count leaves out Rb.", "The magnetic order is undecided, since the lowest states are too close to rank with confidence.", "The band gap is direct, at the zone-boundary point k = (0.5, 0, 0). Both edges of the gap belong to the minority spin. Here k is in the reciprocal axes of the conventional cell."]}, "run_times": {"relaxation_and_ground_state": ["The learned potential PET-MAD, first guess at the structure, which DFT may not use (12 atoms): 8 s on 4 vCPUs (AMD EPYC).", "r²SCAN single point, 5 runs (12 atoms): from 10 s (60 k-points, spin-polarised) to 17 s (60 k-points, spin-polarised, light settings) on 4 vCPUs (Intel Xeon), summing to 60 s.", "r²SCAN single point, 17 runs (spin-polarised): from 4 s (24 atoms, 32 k-points, light settings) to 16 s (12 atoms, 216 k-points) on 16 vCPUs, summing to 2.1 min.", "r²SCAN relaxation (12 atoms, 60 k-points, spin-polarised, 7 steps): 6 s on 16 vCPUs (AMD EPYC).", "r²SCAN single point (12 atoms, 60 k-points, spin-polarised, light settings): 48 s on 4 vCPUs (Intel Xeon).", "r²SCAN single point with band energies, 3 runs (12 atoms, 224 k-points, spin-polarised): from 7 s (bands at 15 k-points) to 15 s (bands at 210 k-points) on 16 vCPUs, summing to 34 s.", "r²SCAN single point with band energies (12 atoms, 36 k-points, bands at 18 k-points, spin-polarised): 10 s on 4 vCPUs (Intel Xeon).", "r²SCAN+SOC single point with band energies (12 atoms, 36 k-points, bands at 18 k-points): 6 s on 16 vCPUs (AMD EPYC).", "Together these used 54 vCPU-minutes."]}}